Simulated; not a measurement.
{"material": "amorphous SiO₂/largely crystalline HfO₂ with an oxide layer of 75% Zr and 25% Y", "family": "dipole layers between amorphous silica and largely crystalline hafnia", "design": {"dopant": "Y", "codopant": "Zr", "share": 75}, "added_cations_1e14_per_cm2": {"Y": 1.81, "Zr": 5.44}, "method": "Learned potentials made this structure. NEP89 quenched the two films, and PET-MAD relaxed them, and then, with every mass set to 25 u, melted the middle of the stack at 5000 K, held it at 3200 K for 4.5 ps, cooled it to 1400 K in 9 ps and then to 100 K, and relaxed it. r²SCAN at 500 eV (PAW, Γ point, dipole correction) then relaxed it for up to 12 steps, towards 0.12 eV/Å. Atoms tagged 0 stayed where the potentials put them, and those tagged 2 moved as one body. The undoped stacks' and crystalline oxides' values were calculated beforehand in the DFT code, with the same PAW files. A threshold shift is the vacuum step of a blank, which is the same stack with a layer of HfO₂, less this stack's.", "check_against_measurements": "This method missed its check: for six elements, differences between mean shifts were 0.32 V off, where 0.25 was allowed and predicting no change gives 0.44. That supports a large change's direction, and not its size. The other quantities are unchecked. Measured with Y alone, in other stacks: −0.14 V for 0.1 nm of its oxide, and −0.22 V for 0.7 nm (Zheng et al., IEEE Transactions on Electron Devices, 2022). No measured shift was compared for Zr.", "limits": "There is no silicon channel, gate metal or fixed charge, and the layer was put at the interface by hand. The potentials have no explicit long-range electrostatics. PET-MAD's energies favour large dipoles more than r²SCAN's do, so it probably exaggerates differences between layers. The slab's free faces can set its gap. The melt's height is fixed by an assumed volume for each oxide, which the added thickness mostly repeats.", "note": "This is one small glass. Its step scatters from glass to glass by 0.6 to 1.2 V, depending on the layer, so only the mean of many is a prediction. A state's shares are as the DFT code divides it among the atoms, and another division would give other shares.", "zero_of_the_shifts": "The blank only adds HfO₂ to HfO₂, which should shift nothing, yet its vacuum step lies 0.26 ± 0.05 V from that of the stack with no layer, for an unknown cause. So the zero of these shifts is unsure by about that much, and those from the blank were mostly more negative than the measured ones. This layer's mean shift is negative from the blank and positive from the stack with no layer, so the calculation doesn't show which way it moves a threshold.", "threshold_shift_of_all_cells_V": {"mean": -0.12, "standard_error": 0.061, "cells": 127, "mean_from_the_stack_with_no_layer": 0.141}, "r2SCAN": {"vacuum_step_hafnia_less_silica_eV": -1.155, "slab_gap_eV": 4.263, "highest_filled_state_shares": {"O": 0.95, "Si": 0.0, "Hf": 0.05, "Zr": 0.0, "Y": 0.0}, "lowest_empty_state_shares": {"O": 0.42, "Si": 0.0, "Hf": 0.33, "Zr": 0.23, "Y": 0.02}, "threshold_shift_V": -0.525, "largest_force_left_eV_per_angstrom": 0.065, "dopants": {"Y": {"effective_coordination_number": 5.79, "oxygen_bond_angstrom": 2.296, "share_of_its_oxygens_on_Si": 0.18, "share_of_its_oxygens_on_Hf": 0.55}, "Zr": {"effective_coordination_number": 5.61, "oxygen_bond_angstrom": 2.102, "share_of_its_oxygens_on_Si": 0.21, "share_of_its_oxygens_on_Hf": 0.72}}, "Si_O_Si_bridges": 42, "oxygens_on_one_Si": 12, "O_O_bonds": 0}, "structure_from_the_learned_potentials": {"cell_angstrom": [10.5, 10.5, 29.0], "elements": "O O Si O O Si O Si Si O O O Si O O O O O O O O O O Si O O O O O Si Si O Si Si O O O O Si O O O O Si Si O Si Si Si O O Si Si O Si O O O Si O O O Si O Si O O Si O O O Si O O Hf O O O Hf O Hf O O O O O O Hf O O Hf O O O O O Hf O Hf O Hf O Hf O Hf Hf O Hf Hf Hf O Hf O O Hf O O Hf O Hf O Hf O O O O O O O O Hf Hf O Hf O O O O Hf O Hf O O O O O O O Zr Zr O O O O O O Zr Zr Y Zr O O O O O Y Zr", "tags": "10111001000001111011110001100110010111100010001010000010110100100001101012122121121112211211112112221122221222212121212211221221111211122221121211111111111111111111111", "positions_angstrom": [[6.637, 7.622, 11.423], [4.267, 9.809, 8.669], [2.567, 2.705, 10.265], [1.272, 9.172, 12.86], [1.556, 2.782, 11.605], [1.011, 0.326, 6.622], [6.202, 9.382, 6.748], [8.499, 0.24, 11.836], [4.406, 6.244, 7.09], [1.91, 1.123, 5.52], [3.037, 5.492, 7.481], [6.726, 3.792, 5.061], [10.164, 8.204, 6.509], [1.319, 6.698, 9.651], [8.301, 9.513, 10.827], [2.805, 7.274, 11.905], [5.909, 9.444, 14.595], [7.624, 4.59, 7.479], [2.473, 9.358, 10.51], [6.181, 4.13, 9.921], [4.055, 2.977, 10.751], [2.563, 1.221, 9.769], [8.337, 10.475, 7.739], [10.288, 6.881, 9.05], [7.386, 8.302, 8.787], [1.911, 3.789, 9.238], [9.851, 0.999, 11.175], [5.408, 3.419, 7.342], [9.9, 5.67, 8.044], [2.647, 8.869, 12.059], [4.891, 4.36, 10.952], [10.489, 1.35, 7.327], [3.357, 1.663, 6.047], [2.28, 6.167, 10.855], [8.288, 2.269, 6.407], [1.179, 5.309, 11.692], [4.526, 6.459, 14.361], [6.238, 4.154, 16.217], [7.8, 8.062, 10.354], [9.252, 4.658, 5.557], [2.946, 2.609, 7.328], [0.332, 9.541, 5.896], [3.988, 9.344, 12.887], [2.288, 4.052, 7.656], [7.985, 3.82, 6.088], [8.599, 2.178, 9.043], [8.888, 2.22, 10.633], [4.647, 9.438, 7.128], [2.788, 10.245, 9.205], [0.233, 6.815, 5.874], [1.908, 10.267, 7.846], [6.268, 4.406, 8.332], [8.918, 1.454, 7.645], [4.84, 5.424, 5.724], [0.759, 9.984, 14.189], [10.433, 8.205, 8.123], [3.84, 4.804, 16.242], [7.598, 1.624, 11.468], [7.622, 9.087, 7.402], [9.13, 7.064, 10.197], [4.16, 0.255, 6.274], [5.475, 5.844, 8.299], [0.382, 3.966, 11.936], [4.175, 7.852, 6.88], [10.364, 5.351, 6.512], [8.543, 8.26, 6.349], [1.026, 4.237, 6.655], [3.39, 6.251, 15.566], [3.705, 5.446, 10.499], [4.233, 2.712, 5.13], [8.25, 10.228, 13.318], [5.255, 3.833, 5.746], [3.485, 5.597, 18.938], [6.7, 0.729, 23.879], [7.174, 2.482, 19.842], [6.704, 4.228, 23.889], [1.449, 0.727, 23.88], [6.023, 1.82, 14.911], [2.745, 9.469, 23.511], [10.464, 9.246, 18.217], [7.085, 5.926, 19.804], [9.471, 2.477, 22.12], [7.929, 0.477, 19.566], [3.775, 1.913, 13.473], [5.53, 0.812, 20.274], [9.142, 7.729, 23.932], [6.749, 5.975, 21.927], [1.727, 2.023, 13.626], [5.744, 4.188, 20.014], [6.745, 9.479, 21.922], [1.733, 6.127, 19.866], [0.73, 3.734, 17.246], [5.6, 7.598, 20.289], [0.345, 7.68, 20.319], [6.75, 2.485, 21.925], [0.263, 3.744, 13.528], [9.861, 4.275, 18.719], [1.497, 5.973, 21.927], [2.747, 2.473, 23.513], [6.701, 7.73, 23.881], [6.785, 9.352, 19.849], [8.744, 2.555, 18.255], [7.997, 9.475, 23.506], [4.217, 9.471, 22.12], [0.083, 0.727, 22.406], [7.998, 2.475, 23.51], [8.086, 7.832, 19.537], [7.998, 5.976, 23.512], [2.746, 5.971, 23.515], [0.082, 7.726, 22.406], [3.891, 7.723, 23.938], [4.508, 0.825, 18.478], [3.895, 4.221, 23.939], [7.361, 7.356, 14.284], [5.332, 7.723, 22.41], [0.538, 4.394, 20.27], [4.22, 5.973, 22.127], [9.549, 0.592, 18.242], [1.449, 7.723, 23.882], [0.086, 4.226, 22.41], [3.476, 2.743, 18.386], [4.36, 7.509, 18.476], [9.142, 0.723, 23.931], [9.469, 9.477, 22.114], [5.911, 6.137, 18.09], [3.89, 0.718, 23.933], [1.5, 2.483, 21.926], [2.741, 0.174, 18.918], [8.268, 4.184, 20.182], [8.214, 0.456, 16.52], [4.439, 0.363, 14.596], [5.336, 4.225, 22.414], [5.377, 4.546, 12.458], [2.114, 2.152, 16.995], [2.218, 0.168, 14.702], [4.222, 2.476, 22.126], [1.496, 9.474, 21.924], [9.145, 4.224, 23.933], [5.331, 0.723, 22.408], [0.522, 6.06, 18.304], [0.36, 4.693, 15.471], [1.453, 4.226, 23.888], [8.426, 5.645, 18.208], [9.47, 5.976, 22.123], [3.924, 0.956, 16.476], [8.054, 8.079, 16.776], [0.122, 0.917, 13.75], [1.89, 5.96, 15.057], [1.343, 9.523, 19.794], [8.121, 9.313, 15.13], [5.378, 9.408, 18.352], [3.602, 7.45, 16.637], [0.098, 0.604, 20.119], [10.191, 9.172, 15.062], [8.799, 3.8, 15.627], [9.796, 6.242, 16.052], [7.467, 2.441, 16.255], [5.708, 7.801, 13.296], [7.626, 5.921, 16.01], [9.574, 7.472, 17.962], [0.563, 1.086, 17.126], [2.077, 3.082, 15.223], [6.101, 2.347, 18.07], [9.56, 3.654, 11.066], [2.782, 7.958, 19.607], [4.878, 3.711, 14.377], [4.83, 4.254, 17.994]]}, "structure_after_r2SCAN": {"cell_angstrom": [10.5, 10.5, 29.0], "elements": "O O Si O O Si O Si Si O O O Si O O O O O O O O O O Si O O O O O Si Si O Si Si O O O O Si O O O O Si Si O Si Si Si O O Si Si O Si O O O Si O O O Si O Si O O Si O O O Si O O Hf O O O Hf O Hf O O O O O O Hf O O Hf O O O O O Hf O Hf O Hf O Hf O Hf Hf O Hf Hf Hf O Hf O O Hf O O Hf O Hf O Hf O O O O O O O O Hf Hf O Hf O O O O Hf O Hf O O O O O O O Zr Zr O O O O O O Zr Zr Y Zr O O O O O Y Zr", "tags": "10111001000001111011110001100110010111100010001010000010110100100001101012122121121112211211112112221122221222212121212211221221111211122221121211111111111111111111111", "positions_angstrom": [[6.685, 7.573, 11.37], [4.267, 9.809, 8.669], [2.608, 2.679, 10.199], [1.377, 9.077, 12.844], [1.642, 2.77, 11.554], [1.011, 0.326, 6.622], [6.202, 9.382, 6.748], [8.613, 0.208, 11.802], [4.406, 6.244, 7.09], [1.91, 1.123, 5.52], [3.037, 5.492, 7.481], [6.726, 3.792, 5.061], [10.164, 8.204, 6.509], [1.326, 6.679, 9.629], [8.343, 9.511, 10.78], [2.898, 7.215, 11.838], [6.066, 9.35, 14.499], [7.624, 4.59, 7.479], [2.495, 9.318, 10.492], [6.234, 4.13, 9.912], [4.122, 2.922, 10.613], [2.545, 1.184, 9.762], [8.337, 10.475, 7.739], [10.288, 6.881, 9.05], [7.386, 8.302, 8.787], [1.898, 3.771, 9.223], [9.944, 0.971, 11.101], [5.408, 3.419, 7.342], [9.9, 5.67, 8.044], [2.735, 8.802, 12.018], [4.908, 4.321, 10.892], [10.489, 1.35, 7.327], [3.357, 1.663, 6.047], [2.307, 6.132, 10.808], [8.288, 2.269, 6.407], [1.219, 5.291, 11.676], [4.656, 6.388, 14.274], [6.392, 4.016, 16.069], [7.836, 8.057, 10.332], [9.252, 4.658, 5.557], [2.946, 2.609, 7.328], [0.332, 9.541, 5.896], [4.098, 9.269, 12.806], [2.288, 4.052, 7.656], [7.985, 3.82, 6.088], [8.599, 2.178, 9.043], [8.956, 2.198, 10.617], [4.647, 9.438, 7.128], [2.787, 10.219, 9.198], [0.233, 6.815, 5.874], [1.908, 10.267, 7.846], [6.268, 4.406, 8.332], [8.918, 1.454, 7.645], [4.84, 5.424, 5.724], [0.897, 9.912, 14.166], [10.433, 8.205, 8.123], [4.0, 4.72, 16.135], [7.705, 1.6, 11.496], [7.622, 9.087, 7.402], [9.155, 7.056, 10.201], [4.16, 0.255, 6.274], [5.475, 5.844, 8.299], [0.462, 3.926, 11.903], [4.175, 7.852, 6.88], [10.364, 5.351, 6.512], [8.543, 8.26, 6.349], [1.026, 4.237, 6.655], [3.526, 6.153, 15.46], [3.706, 5.374, 10.426], [4.233, 2.712, 5.13], [8.424, 10.158, 13.272], [5.255, 3.833, 5.746], [3.72, 5.469, 18.791], [6.942, 0.578, 23.674], [7.406, 2.329, 19.651], [6.946, 4.078, 23.683], [1.691, 0.576, 23.674], [6.189, 1.718, 14.724], [2.987, 9.319, 23.305], [10.688, 9.113, 18.025], [7.304, 5.799, 19.618], [9.713, 2.326, 21.914], [8.163, 0.329, 19.404], [3.904, 1.797, 13.298], [5.75, 0.66, 20.073], [9.384, 7.578, 23.726], [6.991, 5.825, 21.722], [1.877, 1.924, 13.52], [5.965, 4.051, 19.821], [6.987, 9.328, 21.716], [1.947, 5.982, 19.665], [0.932, 3.577, 17.102], [5.827, 7.457, 20.093], [0.558, 7.528, 20.1], [6.992, 2.335, 21.72], [0.383, 3.647, 13.48], [10.054, 4.128, 18.555], [1.739, 5.822, 21.722], [2.989, 2.322, 23.308], [6.943, 7.579, 23.675], [7.014, 9.21, 19.651], [8.963, 2.405, 18.098], [8.239, 9.325, 23.3], [4.459, 9.321, 21.914], [0.325, 0.576, 22.2], [8.24, 2.324, 23.304], [8.314, 7.695, 19.382], [8.24, 5.825, 23.307], [2.988, 5.82, 23.309], [0.324, 7.575, 22.201], [4.133, 7.572, 23.732], [4.718, 0.68, 18.294], [4.137, 4.071, 23.734], [7.493, 7.256, 14.193], [5.574, 7.573, 22.204], [0.76, 4.249, 20.075], [4.462, 5.823, 21.921], [9.765, 0.444, 18.056], [1.691, 7.572, 23.677], [0.328, 4.076, 22.204], [3.691, 2.602, 18.224], [4.573, 7.391, 18.31], [9.384, 0.573, 23.725], [9.711, 9.326, 21.908], [6.124, 6.016, 17.892], [4.132, 0.567, 23.727], [1.742, 2.332, 21.721], [2.936, 0.034, 18.675], [8.479, 4.042, 20.008], [8.35, 0.33, 16.397], [4.614, 0.272, 14.432], [5.578, 4.075, 22.208], [5.361, 4.492, 12.398], [2.315, 2.024, 16.845], [2.373, 0.092, 14.631], [4.464, 2.325, 21.92], [1.738, 9.323, 21.718], [9.387, 4.073, 23.728], [5.573, 0.573, 22.202], [0.751, 5.902, 18.088], [0.528, 4.592, 15.376], [1.695, 4.075, 23.682], [8.645, 5.522, 18.052], [9.712, 5.825, 21.918], [4.15, 0.877, 16.301], [8.216, 7.952, 16.682], [0.264, 0.84, 13.707], [2.047, 5.849, 14.912], [1.568, 9.373, 19.59], [8.268, 9.184, 15.05], [5.594, 9.269, 18.158], [3.699, 7.362, 16.523], [0.335, 0.461, 19.915], [10.343, 9.09, 15.044], [8.979, 3.696, 15.544], [9.954, 6.157, 15.882], [7.632, 2.313, 16.083], [5.822, 7.719, 13.244], [7.778, 5.806, 15.897], [9.802, 7.333, 17.79], [0.753, 0.961, 16.927], [2.313, 2.996, 15.081], [6.318, 2.196, 17.888], [9.631, 3.628, 11.046], [3.008, 7.819, 19.447], [4.962, 3.588, 14.297], [5.032, 4.121, 17.857]]}, "run_times": ["melt and quench of 2 cells with the learned potential PET-MAD, 64 runs (167 atoms): 2,131 to 6,857 s each on 4 vCPUs (AMD EPYC, Intel Xeon).", "r²SCAN relaxation, 127 runs (167 atoms): 118 to 1,053 s each on 16 vCPUs (AMD EPYC, Intel Xeon).", "HSE06 single point, 4 runs (167 atoms): 379 to 1,100 s each on 16 vCPUs (AMD EPYC)."]}